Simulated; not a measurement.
{"formula": "Ag5In2F12", "space_group": "C2/m", "property": "relaxed structure and formation energy", "method": {"name": "r²SCAN", "program": "dft", "known_error": "On oxides and halides in our tests, it missed measured formation enthalpies by 0.07 eV per atom and volumes by 1% on average. Its competing phases and elements may have used any of our builds. Put on one zero, their energies agreed within 0.13 meV per atom in nine of ten, but about one magnetic run in fifty ended in another state."}, "notes": ["The hull is built from a list of measured and predicted phases of these elements, in the same method. Most of those were relaxed by a learned potential and then loosely by DFT, which in a few left the potential's cell as it was.", "In our tests the cohesive energies of 22 transition metals missed by 0.4 eV per atom on average, and a compound carries its elements' errors in proportion.", "A label such as Ag1 counts that element's sites, in the structure's order.", "The formation energy is relative to fcc Ag, tetragonal In and F₂ molecules.", "Its gap is called direct or indirect in the zone of the magnetic cell, which is twice as large as the crystal's primitive cell and folds its bands.", "r²SCAN can choose the wrong magnetic order, or give one to a crystal that really has none."], "caution": "Some of these results are doubtful; see the notes after them.", "structure": {"cell": {"a": 10.137, "b": 6.574, "c": 8.71, "beta": 91.14}, "sites": [["Ag", "2a", 0, 0, 0], ["Ag", "4i", 0.3254, 0, 0.1218], ["Ag", "4i", 0.2513, 0, 0.8105], ["In", "4h", 0, 0.2463, 0.5], ["F", "4i", 0.1087, 0, 0.4132], ["F", "4i", 0.395, 0, 0.5866], ["F", "8j", 0.1281, 0.2361, 0.0799], ["F", "8j", 0.117, 0.2467, 0.6931]], "relaxed_in": "r²SCAN", "before_relaxation": {"source": "a calculated one from the Alexandria database", "space_group": "C2/m", "cell": {"a": 12.463, "b": 6.653, "c": 8.1, "beta": 107.07}, "sites": [["Ag", "2a", 0, 0, 0], ["Ag", "4i", 0.2934, 0, 0.115], ["Ag", "4i", 0.2998, 0, 0.7637], ["In", "4h", 0, 0.2483, 0.5], ["F", "4i", 0.0279, 0, 0.3484], ["F", "4i", 0.4737, 0, 0.6542], ["F", "8j", 0.1294, 0.2341, 0.0352], ["F", "8j", 0.1672, 0.2576, 0.6348]]}}, "values": {"formation_energy_eV_per_atom": -1.84, "energy_above_hull_meV_per_atom": 61, "cohesive_energy_eV_per_atom": 3.4, "band_gap_eV": 0.53, "gap_is_direct": false, "least_direct_gap_eV": 0.56, "density_g_per_cm3": 5.71, "volume_Å3_per_atom": 15.27, "magnetic_order": "antiferromagnetic", "kind_of_order_is_decided_in_this_method": true, "net_moment_μB_per_formula_unit": 0.0, "dimensions_of_bonding": 3, "is_polar": false, "nearest_neighbours_Å": {"In–F": 2.04, "Ag–F": 2.13}, "neighbours": {"Ag1": "4 F at 2.13 Å and 2 Ag at 3.06 Å [AgF₄ square, angles 87 to 93°]", "Ag2": "6 F (2 at 2.38, 2 at 2.52 and 2 at 2.55 Å) and 1 Ag at 2.80 Å [AgF₆ trigonal prism]", "Ag3": "5 F (2 at 2.32, 2 at 2.34 and 1 at 2.46 Å) and 2 Ag at 2.80 and 3.06 Å", "In": "6 F (2 at 2.04, 2 at 2.11 and 2 at 2.12 Å) [InF₆ octahedron, angles 77 to 102°]", "F1": "2 In at 2.11 Å (100° apart)", "F2": "2 In at 2.12 Å (103° apart) and 1 Ag at 2.46 Å", "F3": "4 Ag at 2.13 to 2.55 Å", "F4": "1 In at 2.04 Å and 2 Ag at 2.34 and 2.38 Å"}, "shortest_distances_of_other_pairs_Å": {"In–In": 3.24}, "lowest_mixture_of_other_formulas": [{"formula": "Ag2InF5", "space_group": "Pnma", "share_of_atoms": 0.842, "formation_energy_eV_per_atom": -2.009, "structure_is_from": "Alexandria"}, {"formula": "AgF2", "space_group": "Pbca", "share_of_atoms": 0.158, "formation_energy_eV_per_atom": -1.328, "structure_is_from": "the Materials Project"}], "energy_above_that_mixture_meV_per_atom": 61}, "notes_on_the_results": {"notes": ["DFT reaches this structure both by itself and after a learned potential has taken the relaxation's first steps. Its relaxation looked for no distortion of lower symmetry, except any that an order of spins or orbitals brings. A separate calculation of its harmonic phonons, in the same method, gave an imaginary mode. That may mean that the crystal would distort at 0 K, but in a metal or a magnet it can also be only an error of that calculation. These values are for the structure as given.", "The crystal's relaxation moved far from the starting structure.", "Through its 4 F, Ag1 shares edges with 2 Ag, and corners with 8 Ag (Ag–F–Ag 113 to 173°). Through its 6 F, Ag2 shares edges with 6 Ag, and corners with 2 Ag (Ag–F–Ag 113°) and 2 In. Through its 5 F, Ag3 shares edges with 3 Ag, and corners with 2 Ag (Ag–F–Ag 173°) and 4 In. Through its 6 F, In shares edges with 2 In, and corners with 6 Ag.", "Another structure of this formula, one from Alexandria in space group C2/m too, lies 4 meV per atom above the crystal, which counts as a tie, and its volume is about 3% larger.", "Without a U, the gap in r²SCAN of a compound with moments on an open d shell can be several times too narrow."]}, "run_times": {"relaxation_and_ground_state": ["The learned potential PET-MAD, first guess at the structure, which DFT may not use (19 atoms): 20 s on 4 vCPUs (AMD EPYC).", "r²SCAN single point, 3 runs (19 atoms): from 14 s (60 k-points, light settings) to 24 s (36 k-points, spin-polarised) on 4 vCPUs (AMD EPYC), summing to 61 s.", "r²SCAN single point, 20 runs (spin-polarised): from 9 s (19 atoms, 60 k-points, light settings) to 56 s (38 atoms, 72 k-points) on 16 vCPUs (AMD EPYC), summing to 7.0 min.", "r²SCAN relaxation, 6 runs (spin-polarised): from 10 s (19 atoms, 36 k-points, 2 steps) to 2.4 min (38 atoms, 36 k-points, 20 steps) on 16 vCPUs (AMD EPYC), summing to 6.4 min.", "r²SCAN single point with band energies, 3 runs (38 atoms, 72 k-points, spin-polarised): from 77 s (bands at 15 k-points) to 2.3 min (bands at 171 k-points) on 16 vCPUs (AMD EPYC), summing to 5.1 min.", "Together these used 5.0 vCPU-hours."]}}